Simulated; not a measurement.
{"formula": "Cu2PdSn", "space_group": "Pmmn", "property": "plasma frequency and Fermi velocity", "method": {"name": "r²SCAN", "program": "The DFT code and BoltzTraP2 26.3.1", "known_error": "In our tests on 28 metals, its plasma frequencies missed the measured ones by 13% in the median and were mostly too high, most of all in the magnets Fe and FeSn, at 1.7 and 2.6 times the measured."}, "notes": ["BoltzTraP2 interpolated the bands from 728 irreducible k-points. The sums over the Fermi surface are at 300 K, without spin–orbit coupling. The plasma frequency is Drude's, unscreened. All electrons are taken to have one mean free path λ, which isn't calculated. Correlations that make electrons heavier are left out."], "values": {"plasma_frequency_eV": 6.95, "rms_fermi_velocity_1e5_m_per_s": 8.86, "resistivity_times_mean_free_path_1e-16_ohm_m2": 9.52, "lowest_plasma_frequency_eV": 6.23, "highest_plasma_frequency_eV": 7.96, "resistivity_times_mean_free_path_along_best_axis_1e-16_ohm_m2": 7.64, "resistivity_times_mean_free_path_along_worst_axis_1e-16_ohm_m2": 11.3}, "structure": {"origin_choice": 2, "cell": {"a": 4.411, "b": 5.515, "c": 4.832}, "sites": [["Cu", "4e", 0.25, 0.0019, 0.1506], ["Pd", "2a", 0.25, 0.25, 0.663], ["Sn", "2b", 0.25, 0.75, 0.6712]], "relaxed_in": "r²SCAN", "starting_structure": "a calculated one from the Open Quantum Materials Database"}, "ground_state": {"method": "r²SCAN", "program": "dft", "energy_above_hull_meV_per_atom": 75, "magnetic_order": "none"}, "notes_on_the_results": {"notes": ["The plasma frequency is 7.96 eV along a, 6.55 along b and 6.23 along c, with a root mean square of 6.95. On their own k-mesh, these sums have 0.35 states per eV and atom at the Fermi level.", "The resistivity times λ is 7.64 × 10⁻¹⁶ Ω m² along a, 10.5 along b and 11.3 along c, with a harmonic mean of 9.52."]}, "run_times": {"this_property": ["r²SCAN single point with band energies (8 atoms, 360 k-points, bands at 112 k-points): 26 s on 4 vCPUs (AMD EPYC).", "r²SCAN single point with band energies, 4 runs (8 atoms, 360 k-points): from 11 s (bands at 300 k-points) to 16 s (bands at 728 k-points) on 16 vCPUs (AMD EPYC), summing to 54 s.", "BoltzTraP2, band interpolation and Boltzmann transport, 3 runs (8 atoms): from 10 s (5 bands, 300 irreducible k-points) to 12 s (4 bands, 112 irreducible k-points) on 4 vCPUs (AMD EPYC), summing to 32 s.", "Together these used 18 vCPU-minutes."]}}